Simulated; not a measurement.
{"formula": "InPO4", "space_group": "Cmcm", "property": "electric field gradients and quadrupole couplings", "method": {"name": "r²SCAN", "program": "dft", "known_error": "In our tests on 74 crystals, 83 quadrupole couplings of various elements lay typically 10% from the measured ones, and within 25% four times in five, though small ones can be far off."}, "notes": ["The gradients are for atoms at rest. Vzz is the tensor's principal value of largest size. A coupling is the size of eQVzz/h, for the isotope's tabulated quadrupole moment Q (Stone, IAEA, INDC(NDS)-0833, 2021). A site's number counts its element's sites in the structure's order.", "Spin–orbit coupling is left out, which can move the gradients at and beside In. In our tests it moved some heavy elements' by next to nothing, and Bi's in Bi₂Se₃ by over half.", "The remaining notes are on the crystal's structure and ground state.", "The gap in r²SCAN is typically 20 to 30% too narrow, by our tests."], "caution": "Some of these results are doubtful; see the notes after them.", "values": {"sites": {"In": {"Vzz_1e21_V_per_m2": -11.5, "asymmetry": 0.56, "Vzz_axis": "towards a neighbouring O", "isotope": "115In", "quadrupole_coupling_size_MHz": 214, "highest_NQR_line_MHz": 34.7}, "P": {"Vzz_1e21_V_per_m2": -1.79, "asymmetry": 0.54}, "O1": {"Vzz_1e21_V_per_m2": 10.4, "asymmetry": 0.54, "isotope": "17O", "quadrupole_coupling_size_MHz": 6.46, "highest_NQR_line_MHz": 1.84}, "O2": {"Vzz_1e21_V_per_m2": 9.29, "asymmetry": 0.91, "isotope": "17O", "quadrupole_coupling_size_MHz": 5.75, "highest_NQR_line_MHz": 1.54}}}, "structure": {"cell": {"a": 5.334, "b": 8.029, "c": 6.813}, "sites": [["In", "4a", 0, 0, 0], ["P", "4c", 0, 0.3528, 0.25], ["O", "8f", 0, 0.2537, 0.0609], ["O", "8g", 0.2389, 0.4666, 0.25]], "relaxed_in": "r²SCAN", "starting_structure": "a measured one from the Crystallography Open Database"}, "ground_state": {"method": "r²SCAN", "program": "dft", "energy_above_hull_meV_per_atom": 0, "magnetic_order": "none"}, "notes_on_the_results": {"notes": ["By Löwdin's projections, In's p orbital along the axis of Vzz holds 0.38 electrons, and the two across it 0.35 each on average. These counts move charge from anions to cations, so they compare only between sites with like neighbours, and to about 0.03 electron. So small an imbalance says little about the gradient.", "Where the asymmetry is near 1, Vzz's sign and axis say little."]}, "run_times": {"this_property": ["r²SCAN single point with electric field gradients (12 atoms, 288 k-points): 6 s on 4 vCPUs (AMD EPYC).", "r²SCAN single point (12 atoms, 288 k-points): 12 s on 4 vCPUs (AMD EPYC).", "Together these used 72 vCPU-seconds."]}}